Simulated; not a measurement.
{"formula": "Y2IrPt3Ga4", "space_group": "P-4m2", "property": "electric field gradients and quadrupole couplings", "method": {"name": "r²SCAN", "program": "dft", "known_error": "These runs use's own PAW data, which differ from the ground state's."}, "notes": ["The gradients are for atoms at rest. Vzz is the tensor's principal value of largest size. A coupling is the size of eQVzz/h, for the isotope's tabulated quadrupole moment Q (Stone, IAEA, INDC(NDS)-0833, 2021). A site's number counts its element's sites in the structure's order.", "Spin–orbit coupling is left out, which can move the gradients at and beside Ir and Pt. In our tests it moved some heavy elements' by next to nothing, and Bi's in Bi₂Se₃ by over half."], "caution": "Some of these results are doubtful; see the notes after them.", "values": {"sites": {"Y": {"Vzz_1e21_V_per_m2": 2.54, "asymmetry": 0.41}, "Ir": {"Vzz_1e21_V_per_m2": 7.5, "asymmetry": 0.0, "Vzz_axis": "along c", "isotope": "191Ir", "quadrupole_coupling_size_MHz": 148, "highest_NQR_line_MHz": 74.0}, "Pt1": {"Vzz_1e21_V_per_m2": 15.4, "asymmetry": 0.0}, "Pt2": {"Vzz_1e21_V_per_m2": -5.73, "asymmetry": 0.2}, "Ga1": {"Vzz_1e21_V_per_m2": -2.48, "asymmetry": 0.0, "isotope": "69Ga", "quadrupole_coupling_size_MHz": 10.2, "highest_NQR_line_MHz": 5.12}, "Ga2": {"Vzz_1e21_V_per_m2": -2.56, "asymmetry": 0.0, "isotope": "69Ga", "quadrupole_coupling_size_MHz": 10.6, "highest_NQR_line_MHz": 5.29}, "Ga3": {"Vzz_1e21_V_per_m2": -3.64, "asymmetry": 0.89, "isotope": "69Ga", "quadrupole_coupling_size_MHz": 15.0, "highest_NQR_line_MHz": 8.45}}}, "structure": {"cell": {"a": 4.159, "c": 10.511}, "sites": [["Y", "2g", 0, 0.5, 0.2424], ["Ir", "1a", 0, 0, 0], ["Pt", "1b", 0.5, 0.5, 0], ["Pt", "2g", 0, 0.5, 0.6372], ["Ga", "1c", 0.5, 0.5, 0.5], ["Ga", "1d", 0, 0, 0.5], ["Ga", "2g", 0, 0.5, 0.8697]], "relaxed_in": "r²SCAN", "starting_structure": "a calculated one from the Alexandria database"}, "ground_state": {"method": "r²SCAN", "program": "dft", "energy_above_hull_meV_per_atom": 5, "magnetic_order": "none"}, "notes_on_the_results": {"notes": ["By Löwdin's projections in the DFT code, Ir's d orbitals hold 8.10 electrons, and dxy + dx²−y² − (dxz + dyz)/2 − dz² is −0.12, with z along the axis of Vzz. These counts move charge from anions to cations, so they compare only between sites with like neighbours, and to about 0.03 electron. A positive imbalance makes Vzz more positive, but uneven p orbitals, which aren't counted, often outweigh it.", "The gradient at Pt1 and Pt2 is what is left of large parts that cancel.", "The gradient at Ir is less sure than the known error says.", "At Y, Pt1, Pt2, Ga1, Ga2 and Ga3, a coarser mesh of k-points may change the gradient by up to a quarter, or by 0.04 × 10²¹ V/m² where it is small.", "We haven't compared a gradient at Pt1 and Pt2 with measurement, so the known error doesn't cover it.", "Where the asymmetry is near 1, Vzz's sign and axis say little."]}, "run_times": {"this_property": ["r²SCAN single point with electric field gradients (10 atoms, 2,250 k-points): 5.2 min on 4 vCPUs (Intel Xeon).", "r²SCAN single point with electric field gradients on a coarser k-mesh as a check (10 atoms, 968 k-points): 1.9 min on 4 vCPUs (Intel Xeon).", "r²SCAN single point (10 atoms, 486 k-points): 44 s on 4 vCPUs (AMD EPYC).", "Together these used 31 vCPU-minutes."]}}